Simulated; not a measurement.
{"formula": "Ag2HgSiS4", "space_group": "I-42m", "property": "point defect", "of": {"defect": "S vacancy"}, "method": {"name": "DD-RSH-CAM supercell at one k-point, with the atoms held where r²SCAN left them after a search in PBEsol, and corrected for its size", "program": "VASP 6.6.1, with our DFT code for the band gap and the permittivities, and pydefect 0.10.1 for the correction", "known_error": "Seven anion vacancies' levels were 0.2 eV from measured ones on average."}, "notes": ["Charges from +2 to 0 were calculated, in a supercell of 48 atoms whose images lie 10.5 Å apart. There, at one mean-value k-point, away from Γ, VASP relaxed eight defect structures with PBEsol, and then, with r²SCAN, the best at each charge that the defect held. A relaxation stops, often at its first step in the second functional, once it is predicted to gain under 4 meV more in the first or 8 meV in the second, and that gain is counted. One that runs out of steps may have up to 50 meV left. The size correction (after Kumagai and Oba) uses a static permittivity of 9.4 to 15.1 by axis.", "VASP then ran DD-RSH-CAM on three of the defect's structures and on the perfect cell, with the atoms held. Those are the states that were stable in r²SCAN or might become so, and the hybrid hasn't tested any other charge. The valence-band top is the perfect cell's highest level, moved by r²SCAN's step from its k-point to the true top, and the gap of 1.9 eV is DD-RSH-CAM's by our DFT code. These values leave out spin–orbit coupling, which hardly changes the ground state's gap. DD-RSH-CAM's share of exact exchange falls from 100% at short range to 15% at long range, which is the inverse of the crystal's electronic permittivity, and is half way between at 0.4 Å.", "Only the nearest neighbours are listed, so longer bonds may be left out.", "The remaining notes are on the crystal's structure and ground state.", "r²SCAN puts Cu's and Ag's filled d levels too high, so such a compound's gap is typically 0.6 to 1.1 eV too narrow, and can close."], "caution": "Some of these results are doubtful; see the notes after them.", "structure": {"cell": {"a": 5.567, "c": 11.573}, "sites": [["Ag", "4d", 0, 0.5, 0.25], ["Hg", "2a", 0, 0, 0], ["Si", "2b", 0, 0, 0.5], ["S", "8i", 0.2155, 0.2155, 0.3873]], "relaxed_in": "r²SCAN", "starting_structure": "a calculated one, made by putting other elements into a structure from the Materials Project or the Crystallography Open Database and relaxing it with the learned potential PET-OMat"}, "values": {"host_band_gap_eV": 1.92, "stable_charges": null, "transition_levels": [{"charges": "+2/0", "above_valence_band_eV": 0.99, "below_conduction_band_eV": 0.93}]}, "ground_state": {"method": "r²SCAN", "program": "our DFT code", "energy_above_hull_meV_per_atom": 10, "magnetic_order": "none"}, "notes_on_the_results": {"notes": ["The study in r²SCAN has these doubts. A separate search, for the crystal's doping limits, found this defect lower, with a formation energy at the valence-band top of 2.87 eV at a charge of −1. So which charges are stable isn't settled, nor is any level or energy that this undercuts. The hybrid ran only on its structures, so a level beside a charge of −1 isn't settled here either.", "As the Fermi level rises through the gap, the defect's charge seems to go from +2 to 0. (+2/0) lies 0.99 eV above the valence-band top and 0.93 eV below the conduction-band bottom. It takes more than one electron at once (negative U), and there the charge +1 lies 0.47 eV higher. No negative state was found to be stable in the gap.", "Counting from the valence-band top, the study from r²SCAN's energies, in HSE06's gap of 1.5 eV, has (+2/0) at 0.58 eV. That puts (+2/0) 0.95 eV below HSE06's conduction-band bottom.", "At a charge of +2, its nearest Si (at first 2.14 Å away) moves about 0.7 Å outwards, its 2 nearest Ag (at first 2.54 Å away) move about 0.7 Å outwards, and its nearest Hg (at first 2.59 Å away) moves about 0.65 Å outwards. At a charge of 0, one Hg atom nearby moves 1.5 Å towards the site, and then has 1 Si at 2.51 Å and 2 S at 2.85 Å.", "No run was made at a negative charge, since the search stops where PBEsol shows no level of the defect's own for more electrons, so such a state isn't ruled out.", "The remaining notes are on the crystal's structure and ground state.", "The crystal lies 10 meV per atom above another structure of this formula, one built by analogy with a form of Cu₂HgSiS₄, in space group Pmn2_1."]}, "run_times": {"this_property": ["Our DFT code, r²SCAN DFPT permittivity and Born charges with their ground state (8 atoms, 147 k-points, 8×8×8 k-mesh for the density and further k-points of its own for the field's response): 32 s on 16 vCPUs (AMD EPYC).", "Our DFT code, RPA@r²SCAN dielectric matrix at one q-point with its ground state (8 atoms, 4 k-points, 748 empty bands, 150 eV screening cutoff): 14 s on 16 vCPUs (AMD EPYC).", "Our DFT code, DD-RSH-CAM single point (8 atoms, 75 k-points): 38 s on 16 vCPUs (AMD EPYC).", "Our DFT code, DD-RSH-CAM's screened stand-in single point with band energies (8 atoms, 75 k-points, bands at 3 k-points): 55 s on 16 vCPUs (AMD EPYC).", "Our DFT code, HSE06 single point with band energies (8 atoms, 75 k-points, bands at 3 k-points): 37 s on 16 vCPUs (AMD EPYC).", "Our DFT code, r²SCAN single point with band energies (8 atoms, 147 k-points, bands at 4 k-points): 7 s on 4 vCPUs (AMD EPYC).", "Our DFT code, r²SCAN DFPT Γ-point phonons, permittivity and Born charges with their ground state (8 atoms, 147 k-points, 8×8×8 k-mesh for the density and further k-points of its own for the field's response): 43 s on 16 vCPUs (AMD EPYC).", "Our DFT code, r²SCAN DFPT Γ-point phonons with their ground state (8 atoms, 600 k-points): 47 s on 16 vCPUs (AMD EPYC).", "pydefect, finite-size charge corrections, 10 runs: 2 to 3 s each on 4 vCPUs, summing to 27 s.", "Its runs, timed or not, include those on the perfect crystal, and the semilocal search for the defect's structures."]}}